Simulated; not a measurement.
{"formula": "Ge4TeSe3", "space_group": "Pmn2_1", "property": "surface energy and band edges", "of": {"face": "(0 1 0)", "termination": "Ge, with GeTeSe at 0.19 Å beneath it as cut"}, "method": {"name": "r²SCAN+rVV10 on a slab, with HSE06 for the band edges that are marked so", "program": "dft", "known_error": "In our tests on ten faces, ionisation energies were on average 0.4 eV off in HSE06 and 0.8 in r²SCAN, and up to 1.1 and 1.7 too low (MgO), and seven faces' affinities 0.3 and 0.4 eV off on average, and up to 0.9 and 1.2; the surface energy is untested."}, "notes": ["The slab is bare and stoichiometric. A learned potential (PET-OMat) chose its cut and starting positions, from which r²SCAN+rVV10 relaxed it, with its middle held. A reconstruction may have been missed.", "The values leave out spin–orbit coupling.", "The remaining notes are on the crystal's structure and ground state.", "Without spin–orbit coupling, a narrow gap in r²SCAN+rVV10 of a compound of Sb, Te, Hg or Tl can be too wide as well as too narrow."], "caution": "Some of these results are doubtful; see the notes after them.", "values": {"surface_energy_J_per_m2": 0.32, "ionisation_energy_eV": 4.48, "electron_affinity_eV": 3.8, "ionisation_energy_hse06_eV": 4.55, "electron_affinity_hse06_eV": 3.67, "gap_at_face_eV": 0.67, "tensile_surface_stress_averaged_over_directions_N_per_m": 0.0, "outer_atoms_move_out_from_slab_middle_A": {"Ge": -0.48}}, "structure": {"cell": {"a": 11.43, "b": 5.817, "c": 5.823}, "sites": [["Ge", "2a", 0, 0.2087, 0], ["Ge", "2a", 0, 0.7597, 0.4687], ["Ge", "4b", 0.2452, 0.712, 0.9689], ["Te", "2a", 0, 0.2449, 0.5223], ["Se", "2a", 0, 0.7632, 0.0276], ["Se", "4b", 0.2495, 0.2698, 0.0242]], "relaxed_in": "r²SCAN+rVV10", "starting_structure": "a calculated one from the Alexandria database", "slab": {"atoms": 48, "thickness_A": 17.5, "surface_cell": {"a": 5.82, "b": 11.43, "gamma": 90.0}}}, "ground_state": {"method": "r²SCAN+rVV10", "program": "dft", "energy_above_hull_meV_per_atom": 69, "magnetic_order": "none"}, "notes_on_the_results": {"notes": ["The surface stress isn't converged with thickness: a thinner slab gives -0.2 N/m.", "The cut breaks 3.0 Ge–Se (2.60 Å) and 3.0 Ge–Te (2.84 Å) bonds per nm², besides 6.0 Ge–Se (3.26 Å) contacts, for the two new faces together.", "Another cut of this face gives 0.36 J/m²."]}, "run_times": {"this_property": ["The learned potential PET-OMat, first guess at the structure, which DFT may not use (16 atoms): 10 s on 4 vCPUs (Intel Xeon).", "The learned potential PET-OMat, screening and relaxations of candidate slabs, 3 runs (at most 128 atoms): from 72 s (1 face) to 7.0 min (12 faces) on 16 vCPUs, summing to 9.4 min.", "r²SCAN+rVV10 single point, 11 runs (cell with vacuum): from 14 s (32 atoms, 6 k-points) to 56 s (48 atoms, 15 k-points) on 16 vCPUs (AMD EPYC), summing to 5.8 min.", "r²SCAN+rVV10 single point, 3 runs (cell with vacuum): from 25 s (16 atoms, 9 k-points) to 52 s (32 atoms, 6 k-points) on 4 vCPUs (AMD EPYC), summing to 2.1 min.", "r²SCAN+rVV10 single point, 5 runs: from 20 s (16 atoms, 90 k-points) to 66 s (32 atoms, 15 k-points, cell with vacuum) on 4 vCPUs, summing to 3.5 min.", "r²SCAN+rVV10 single point (32 atoms, 15 k-points, cell with vacuum): 4 s on one H100 GPU.", "r²SCAN+rVV10 relaxation in a fixed cell, 2 runs (cell with vacuum, 6 steps): 77 s (16 atoms, 16 k-points) and 90 s (32 atoms, 8 k-points) on 4 vCPUs (Intel Xeon).", "r²SCAN+rVV10 relaxation in a fixed cell, 2 runs (32 atoms, 8 k-points, cell with vacuum): 5 s (6 steps) and 5 s (5 steps) on one H100 GPU.", "r²SCAN+rVV10 relaxation in a fixed cell, 6 runs (cell with vacuum): from 27 s (32 atoms, 8 k-points, 5 steps) to 68 s (48 atoms, 8 k-points, 6 steps) on 16 vCPUs (AMD EPYC), summing to 5.2 min.", "r²SCAN+rVV10 single point with band energies, 5 runs (cell with vacuum): from 63 s (32 atoms, 25 k-points, bands at 38 k-points) to 2.0 min (48 atoms, 15 k-points, bands at 22 k-points) on 16 vCPUs (AMD EPYC), summing to 7.7 min.", "r²SCAN+rVV10 single point with band energies (16 atoms, 75 k-points, bands at 1 k-point): 32 s on 4 vCPUs (AMD EPYC).", "HSE06 single point with band energies (16 atoms, 75 k-points, bands at 4 k-points): 64 s on 32 vCPUs (AMD EPYC).", "HSE06 single point, 5 runs (cell with vacuum): from 31 s (16 atoms, 9 k-points) to 2.0 min (32 atoms, 6 k-points) on 16 vCPUs (AMD EPYC), summing to 7.6 min.", "Together these used 11 vCPU-hours and 14 s of an H100.", "These runs were for 5 cuts of its faces together."]}}